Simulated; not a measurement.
{"material": "HfO2 with Al on 6.25% of the cation sites and V on 6.25% of the cation sites, stress-free", "series": ["HfO2 with 2 Al on cation sites and 2 X on cation sites, in a cell of 32 formula units, stress-free: the element X changes", "Fluorite oxides with 2 Al on cation sites and 2 V on cation sites, in a cell of 32 formula units, stress-free: the host changes", "HfO2 with n Al on cation sites and n V on cation sites, in a cell of 32 formula units, stress-free: the number n changes", "HfO2 with 2 X on cation sites and 2 V on cation sites, in a cell of 32 formula units, stress-free: the element X changes"], "method": "Plane-wave PAW DFT in our DFT code, with static nuclei, in a neutral periodic cell of 32 formula units, Hf28Al2V2O64. Structures were searched with the learned potential PET-MAD, which also proposed the steps, and relaxed on r²SCAN+rVV10's forces at the k-point (¼, ¼, ¼). Values in r²SCAN, PBEsol and LDA are each relaxed again in that functional, on its own lattice, and HSE06's are single points on the r²SCAN+rVV10 structures. Energies, gaps and charges are taken on four k-points that include Γ, after a search for lower electronic states, which also tries spin in the main method, and in the others if the gap is narrow. A gap is between the last filled and the first empty level there, a defect's included. The smooth cutoff is centred at 570 eV, or 510 eV in HSE06. The cell's edges are free and its angles held, but for the monoclinic phase's own. The polar phase's long axis is a, its polar and spacer layers alternate along b, and its polar axis is c. Space groups are those of the pure oxides. Each phase was tested for a plateau by relaxing its atoms further, towards 0.001 eV/Å, and then its cell if they moved, and any fall of over 0.5 meV per formula unit was kept. The cations are in one fixed quasi-random arrangement. Coordinations are Hoppe's effective ones, with their weighted bond lengths. The search for the tetragonal phase leans against forms in which Hf and Zr lose their eighth bond, and of two searches for a sevenfold phase, one that keeps it whole is preferred to one that half collapses. Two cells' levels are lined up by the mean electrostatic potential at their O atoms. There is no vibrational, surface or interface energy.", "known_errors": ["The checks against measurements give mean differences, for r²SCAN+rVV10 unless another method is named. Our marks were set beforehand. A value's is in brackets, and changes between compositions or stresses have to be within 50% of their size, with 80% going the right way.", "The polar phase's lattice constants, against measured ones of HfO2 with Ce, Y or Zr and of ZrO2: 0.6% off on 16 values (mark 1%). This met our marks.", "The HSE06 gap, against a film of Hf0.5Zr0.5O2: 6% too high on 1 value (mark 10%). This met our marks.", "The tetragonal phase's energy over the monoclinic's at 0 K, against the heats of that change in hot HfO2 and ZrO2: 28% too high on 2 values (mark 30%); the change is 98% off. This missed our marks.", "Whether the dopants with which one lab found a high remanent polarisation (Y, La, Sr, Ba, Nd, Sm and Er) favour polar over monoclinic HfO2, at 6.25%, more than those with a low one (Al, Ga, In, Mg, Co and Ni): 42 of 42 pairs go the right way. This met our marks. The order within either group wasn't tested.", "Which way HfO2's phases move with more Y, Sr, Ba, Mg or Ce, against experiment: 5 of 6 go the right way. This met our marks. The wrong one is Mg's.", "Other dopants weren't checked, nor the effects of vacancies or strain.", "VASP's r²SCAN+rVV10 differs by 6% on 23 energies (of 36 meV per formula unit on average).", "In undoped crystals, on 33 energies (of 47 meV per formula unit on average), the differences from the RPA are 6% for r²SCAN+rVV10, 33% for r²SCAN, 13% for PBEsol, 35% for LDA and 50% for HSE06.", "A doped cell's stress-free phases are searched twice, the second time harder. So a lower form may remain.", "Another quasi-random arrangement of the dopants changed 84 energies between phases by 24% on average, and 28 meV per formula unit at most."], "doubts": ["Some of these results are doubtful; see the notes after them."], "energy_over_the_polar_phase_meV_per_formula_unit": {"monoclinic (P2₁/c)": {"methods_agree_on_the_sign": "yes"}, "antipolar orthorhombic (Pbca)": {"LDA": 0.7, "methods_agree_on_the_sign": "too close to tell"}, "tetragonal (P4₂/nmc)": {"methods_agree_on_the_sign": "yes"}, "non-polar orthorhombic (Pbcn)": {"methods_agree_on_the_sign": "no among these, but there is no value in LDA"}}, "lowest_of_these": {"r²SCAN+rVV10": "monoclinic", "r²SCAN": "monoclinic", "PBEsol": "monoclinic", "LDA": "monoclinic", "HSE06": "monoclinic"}, "r²SCAN+rVV10_over_the_polar_phase_in_two_other_quasi_random_arrangements_searched_once_meV_per_formula_unit": [{"monoclinic": -45.2, "antipolar": 9.3}, {"monoclinic": -24.6, "antipolar": 10.6, "tetragonal": 7.7, "Pbcn": 8.8}], "changes": {"from": "HfO2, stress-free", "the monoclinic (P2₁/c) phase's energy over the polar phase's, in meV per formula unit": {"methods_agree_on_the_sign": "yes"}, "the antipolar orthorhombic (Pbca) phase's energy over the polar phase's, in meV per formula unit": {"methods_agree_on_the_sign": "yes"}, "the tetragonal (P4₂/nmc) phase's energy over the polar phase's, in meV per formula unit": {"LDA": -82.2, "HSE06": -101.7, "methods_agree_on_the_sign": "yes"}, "the non-polar orthorhombic (Pbcn) phase's energy over the polar phase's, in meV per formula unit": {"methods_agree_on_the_sign": "yes among these, but there is no value in LDA"}, "the polar phase's gap, in eV": {"r²SCAN+rVV10": -2.81, "r²SCAN": -2.74, "PBEsol": -2.46, "LDA": -2.71, "HSE06": -2.8, "methods_agree_on_the_sign": "yes"}, "the polar phase's last filled and first empty levels, in eV": {"HSE06": [0.07, -2.74]}}, "phases": {"polar orthorhombic (Pca2₁)": {"search": "PET-MAD relaxed 51 starts, of which 51 kept this phase, and r²SCAN+rVV10 refined 3.", "r²SCAN+rVV10": {"a_b_c_A": [5.29, 4.962, 5.027], "volume_per_cation_site_A3": 32.99, "by_element": {"Al": {"bond_A": 1.941, "bader_charge_e": 2.6}, "Hf": {"coordination": 6.3, "bond_A": 2.111, "bader_charge_e": 2.73}, "V": {"coordination": 5.0, "bond_A": 1.846, "bader_charge_e": 2.37}, "O": {"coordination": 3.1, "bond_A": 2.071, "bader_charge_e": -1.35}}, "mean_anion_shifts_from_fluorite_A": {"tetragonal_along_a": 0.409, "polar_along_c": 0.195, "antipolar_along_c": 0.266}, "rms_shift_from_the_pure_phase_A": 0.22}, "r²SCAN": {"a_b_c_A": [5.326, 4.97, 5.045]}, "PBEsol": {"a_b_c_A": [5.285, 4.964, 5.026]}, "LDA": {"a_b_c_A": [5.182, 4.922, 4.97]}, "gap_eV": {"r²SCAN+rVV10": 2.17, "r²SCAN": 2.24, "PBEsol": 1.92, "LDA": 1.66, "HSE06": 3.34}}, "monoclinic (P2₁/c)": {"search": "PET-MAD relaxed 51 starts, of which 51 kept this phase, and r²SCAN+rVV10 refined 2.", "r²SCAN+rVV10": {"a_b_c_A": [5.297, 5.065, 5.099], "angles_deg": [90.0, 90.0, 98.6], "volume_per_cation_site_A3": 33.83, "by_element": {"Al": {"coordination": 4.8, "bond_A": 1.882, "bader_charge_e": 2.59}, "Hf": {"coordination": 6.5, "bond_A": 2.114, "bader_charge_e": 2.72}, "V": {"coordination": 4.5, "bond_A": 1.821, "bader_charge_e": 2.37}, "O": {"coordination": 3.1, "bond_A": 2.07, "bader_charge_e": -1.34}}}, "r²SCAN": {"a_b_c_A": [5.322, 5.084, 5.104], "angles_deg": [90.0, 90.0, 98.6]}, "PBEsol": {"a_b_c_A": [5.289, 5.063, 5.107], "angles_deg": [90.0, 90.0, 98.9]}, "LDA": {"a_b_c_A": [5.205, 5.006, 5.078], "angles_deg": [90.0, 90.0, 99.2]}, "gap_eV": {"r²SCAN+rVV10": 2.12, "r²SCAN": 2.16, "PBEsol": 1.84, "LDA": 1.6, "HSE06": 3.27}, "last_filled_and_first_empty_levels'_shifts_from_the_polar_phase_eV": {"HSE06": [0.11, 0.05]}}, "antipolar orthorhombic (Pbca)": {"search": "PET-MAD relaxed 51 starts, of which 51 kept this phase, and r²SCAN+rVV10 refined 4.", "r²SCAN+rVV10": {"a_b_c_A": [5.174, 4.942, 5.019], "volume_per_cation_site_A3": 32.08, "by_element": {"Al": {"coordination": 5.5, "bond_A": 1.964, "bader_charge_e": 2.6}, "Hf": {"coordination": 6.8, "bond_A": 2.127, "bader_charge_e": 2.73}, "V": {"coordination": 5.3, "bond_A": 1.91, "bader_charge_e": 2.34}, "O": {"coordination": 3.3, "bond_A": 2.092, "bader_charge_e": -1.35}}}, "r²SCAN": {"a_b_c_A": [5.184, 4.957, 5.035]}, "PBEsol": {"a_b_c_A": [5.173, 4.943, 5.018]}, "LDA": {"a_b_c_A": [5.131, 4.9, 4.971]}, "gap_eV": {"r²SCAN+rVV10": 1.91, "r²SCAN": 1.91, "PBEsol": 1.69, "LDA": 1.67, "HSE06": 3.06}, "last_filled_and_first_empty_levels'_shifts_from_the_polar_phase_eV": {"HSE06": [0.03, -0.25]}}, "tetragonal (P4₂/nmc)": {"search": "PET-MAD relaxed 51 starts, of which 51 kept this phase, and r²SCAN+rVV10 refined 4.", "r²SCAN+rVV10": {"a_b_c_A": [5.183, 5.047, 5.028], "volume_per_cation_site_A3": 32.88, "by_element": {"Al": {"coordination": 4.9, "bond_A": 1.869, "bader_charge_e": 2.59}, "Hf": {"coordination": 6.6, "bond_A": 2.128, "bader_charge_e": 2.74}, "V": {"coordination": 4.0, "bond_A": 1.734, "bader_charge_e": 2.32}, "O": {"coordination": 2.9, "bond_A": 2.058, "bader_charge_e": -1.35}}, "rms_shift_from_the_pure_phase_A": 0.34, "share_of_Hf_and_Zr_with_eight_bonds_of_those_that_vacancies_allow": 0.57}, "r²SCAN": {"a_b_c_A": [5.207, 5.06, 5.038]}, "PBEsol": {"a_b_c_A": [5.178, 5.05, 5.027]}, "LDA": {"a_b_c_A": [5.119, 5.007, 4.985]}, "gap_eV": {"r²SCAN+rVV10": 2.76, "r²SCAN": 2.76, "PBEsol": 2.45, "LDA": 2.42, "HSE06": 3.94}, "last_filled_and_first_empty_levels'_shifts_from_the_polar_phase_eV": {"HSE06": [-0.04, 0.57]}}, "non-polar orthorhombic (Pbcn)": {"search": "PET-MAD relaxed 51 starts, of which 51 kept this phase, and r²SCAN+rVV10 refined 2.", "r²SCAN+rVV10": {"a_b_c_A": [5.647, 4.855, 5.136], "volume_per_cation_site_A3": 35.21, "by_element": {"Al": {"coordination": 5.7, "bond_A": 1.936, "bader_charge_e": 2.6}, "Hf": {"bond_A": 2.074, "bader_charge_e": 2.73}, "V": {"coordination": 4.9, "bond_A": 1.84, "bader_charge_e": 2.39}, "O": {"coordination": 2.8, "bond_A": 2.037, "bader_charge_e": -1.35}}}, "r²SCAN": {"a_b_c_A": [5.685, 4.855, 5.158]}, "PBEsol": {"a_b_c_A": [5.654, 4.858, 5.135]}, "gap_eV": {"r²SCAN+rVV10": 2.36, "r²SCAN": 2.37, "PBEsol": 2.13, "HSE06": 3.49}, "last_filled_and_first_empty_levels'_shifts_from_the_polar_phase_eV": {"HSE06": [-0.18, -0.03]}}}, "r²SCAN+rVV10_structure_of_the_polar_phase": {"cell_A": [[10.58, 0.0, 0.0], [0.0, 9.923, 0.0], [0.0, 0.0, 10.055]], "fractional_positions": {"Al": "0.0327 0.0004 0.0134; 0.5477 0.4936 0.5046", "Hf": "0.0206 0.0125 0.4964; 0.9824 0.2352 0.2416; 0.9813 0.2339 0.7525; 0.0115 0.5067 0.0067; 0.0073 0.5050 0.5037; 0.9891 0.7453 0.2540; 0.9862 0.7542 0.7631; 0.2393 0.0107 0.2490; 0.2295 0.0041 0.7540; 0.2626 0.2412 0.9998; 0.2704 0.2453 0.5002; 0.2247 0.4977 0.7551; 0.2662 0.7396 0.9937; 0.2641 0.7356 0.4936; 0.5044 0.0058 0.0055; 0.5112 0.0025 0.4925; 0.4957 0.2616 0.2644; 0.4826 0.2440 0.7469; 0.5148 0.5163 0.9778; 0.4838 0.7369 0.2411; 0.7339 0.0093 0.2444; 0.7283 0.0076 0.7564; 0.7601 0.2465 0.9977; 0.7672 0.2372 0.4967; 0.7282 0.5112 0.2441; 0.7407 0.5094 0.7418; 0.7761 0.7593 0.0054; 0.7730 0.7477 0.5049", "V": "0.2172 0.4995 0.2618; 0.4674 0.7440 0.7371", "O": "0.1411 0.1438 0.1267; 0.1179 0.1487 0.3740; 0.1395 0.1435 0.6266; 0.0983 0.1315 0.8826; 0.0659 0.4110 0.1844; 0.1806 0.4120 0.4173; 0.0663 0.3997 0.6728; 0.1730 0.4036 0.9287; 0.1510 0.6328 0.1364; 0.1007 0.6408 0.3830; 0.1496 0.6343 0.6268; 0.1062 0.6416 0.8830; 0.0744 0.9070 0.1715; 0.1833 0.9053 0.4193; 0.0700 0.9055 0.6680; 0.1733 0.9031 0.9239; 0.3922 0.1364 0.1299; 0.3677 0.1133 0.3764; 0.3873 0.1015 0.6260; 0.3521 0.1075 0.8793; 0.3072 0.3782 0.1861; 0.4336 0.3599 0.4339; 0.3170 0.3433 0.6745; 0.4215 0.3495 0.9195; 0.4029 0.6272 0.0959; 0.3276 0.6141 0.3340; 0.4212 0.6277 0.6027; 0.3548 0.6120 0.8536; 0.3309 0.8660 0.1480; 0.4236 0.8420 0.4119; 0.3145 0.8363 0.6733; 0.4263 0.8456 0.8980; 0.6400 0.1427 0.1232; 0.6133 0.1367 0.3729; 0.6342 0.1280 0.6227; 0.5965 0.1392 0.8760; 0.5671 0.4083 0.1542; 0.6730 0.3893 0.4062; 0.5717 0.3990 0.6653; 0.6779 0.4116 0.9134; 0.6438 0.6452 0.1056; 0.5850 0.6140 0.3580; 0.6655 0.6065 0.5867; 0.5893 0.6490 0.8300; 0.5713 0.9060 0.1740; 0.6768 0.9013 0.4229; 0.5588 0.8715 0.6673; 0.6724 0.9093 0.9292; 0.8973 0.1022 0.1052; 0.8655 0.1047 0.3658; 0.8879 0.1028 0.6183; 0.8394 0.1285 0.8573; 0.8206 0.3441 0.1711; 0.9305 0.3384 0.4215; 0.8216 0.3462 0.6624; 0.9265 0.3511 0.9205; 0.8927 0.6132 0.1282; 0.8537 0.6061 0.3769; 0.9020 0.6163 0.6327; 0.8549 0.6202 0.8783; 0.8221 0.8427 0.1843; 0.9350 0.8453 0.4279; 0.8139 0.8420 0.6836; 0.9327 0.8686 0.9307"}}, "notes_on_the_results": {"doubts": ["The cell that is listed as tetragonal is so only on average. It has distorted with the cell's own period, and only 57% of the Hf and Zr that could have eight bonds keep them. An undistorted tetragonal phase would lie higher.", "In LDA, the Pbcn phase relaxed to a structure nearer to the polar phase. It ended 0.21 Å rms from the pure polar phase, with 0 atoms over 0.7 Å from its sites, and 22% of the way to the Pbcn phase."]}, "run_times": ["one phase's search with PET-MAD, and its r²SCAN+rVV10 relaxations in our DFT code, 20 runs (96 atoms): 151 to 1,265 s each on 8 vCPUs (AMD EPYC, AMD EPYC 9755, Intel Xeon, Intel Xeon 6975P-C).", "tighter r²SCAN+rVV10 relaxations of the phases in our DFT code, 14 runs (96 atoms): 60 to 137 s each on 8 vCPUs (AMD EPYC 9755).", "r²SCAN+rVV10 single points in our DFT code, with a search for lower electronic states and Bader charges (96 atoms): 2,618 s on 8 vCPUs (AMD EPYC 9755).", "the phases, bands and saddle relaxed again in r²SCAN, in our DFT code, with steps from PET-MAD (96 atoms): 2,167 s on 8 vCPUs (AMD EPYC 9755).", "tighter r²SCAN relaxations of the phases in our DFT code (96 atoms): 330 s on 8 vCPUs (AMD EPYC 9755).", "r²SCAN single points in our DFT code, with a search for lower electronic states (96 atoms): 1,046 s on 8 vCPUs (AMD EPYC 9755).", "the phases, bands and saddle relaxed again in PBEsol, in our DFT code, with steps from PET-MAD (96 atoms): 1,682 s on 8 vCPUs (AMD EPYC 9755).", "tighter PBEsol relaxations of the phases in our DFT code (96 atoms): 288 s on 8 vCPUs (AMD EPYC 9755).", "PBEsol single points in our DFT code, with a search for lower electronic states (96 atoms): 248 s on 8 vCPUs (AMD EPYC 9755).", "the phases, bands and saddle relaxed again in LDA, in our DFT code, with steps from PET-MAD (96 atoms): 3,577 s on 8 vCPUs (AMD EPYC 9755).", "tighter LDA relaxations of the phases in our DFT code (96 atoms): 245 s on 8 vCPUs (AMD EPYC 9755).", "LDA single points in our DFT code, with a search for lower electronic states (96 atoms): 257 s on 8 vCPUs (AMD EPYC 9755).", "HSE06 single points in our DFT code, with a search for lower electronic states, 3 runs (96 atoms): 14 to 106 s each on one H100.", "r²SCAN+rVV10 single points in our DFT code, with a search for lower electronic states, 2 runs (96 atoms): 333 to 349 s each on 8 vCPUs (AMD EPYC 9755, Intel Xeon 6975P-C)."]}